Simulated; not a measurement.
{"formula": "Ti4Mn3Ru", "space_group": "Pmmm", "property": "magnetic moments under pressure", "method": {"name": "r²SCAN, from cells of slightly less and more volume with the shape and atoms relaxed, at 0 K", "program": "dft", "known_error": "In our tests of r²SCAN on three strongly magnetic metals, the net moment's fall with pressure was within 12% of the measured one in two of them, but three times too small in YFe₂, and in 29 crystals whose d ln m/d ln V was 1 or more, another meta-GGA found no magnetic order in half, and typically differed by a factor of two in the rest."}, "notes": ["r²SCAN can give V, Cr or Mn moments that are too large, or that the real metal lacks, and may then make it far too soft. In one test, on ten metals in which a third or more of the atoms were of those elements and had at least 1 μB, three bulk moduli were 24 to 43% below the measured ones, and the rest within 18%.", "The remaining notes are on the crystal's structure and ground state.", "r²SCAN can give a metal moments that are too large, or that the real one lacks, and can choose the wrong order."], "values": {"log_moment_slope_with_log_volume": 4.74, "hydrostatic_bulk_modulus_GPa": 109}, "structure": {"cell": {"a": 3.04, "b": 4.278, "c": 8.601}, "sites": [["Ti", "1a", 0, 0, 0], ["Ti", "1c", 0, 0, 0.5], ["Ti", "2r", 0, 0.5, 0.2498], ["Mn", "1f", 0.5, 0.5, 0], ["Mn", "2s", 0.5, 0, 0.2437], ["Ru", "1h", 0.5, 0.5, 0.5]], "relaxed_in": "r²SCAN", "starting_structure": "a calculated one from the Alexandria database"}, "ground_state": {"method": "r²SCAN", "program": "dft", "energy_above_hull_meV_per_atom": 1, "magnetic_order": "ferrimagnetic"}, "notes_on_the_results": {"notes": ["With 2% less and more volume (steps of 0.02 in ln V), and the shape and atoms relaxed, in the same magnetic order, the pressure changes by +2.35 and −1.99 GPa, which is a bulk modulus of 109 GPa. Each 1% of volume changes a by 0.37%, b by 0.30% and c by 0.33%.", "The integral of the spin density's size, which is 1.28 μB per atom, changes by −9.36% when squeezed and by +9.61% when stretched, so d ln m/d ln V is 4.74. The net moment changes by −0.154 and +0.180 μB per formula unit."]}, "run_times": {"this_property": ["r²SCAN relaxation in a fixed cell, 8 runs (8 atoms, 800 k-points, spin-polarised): from 34 s to 51 s (both of those: 3 steps) on 16 vCPUs (Intel Xeon), summing to 5.8 min."]}}